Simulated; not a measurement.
{"material": "amorphous Ga₀.₇Ta₀.₃O₁.₈ on GaN", "family": "amorphous insulators on GaN and silicon carbide", "design": {"channel": "GaN", "host": "Ga", "guest": "Ta", "share": 0.3, "nitrogen": 0}, "what": "one cell of amorphous Ga₀.₇Ta₀.₃O₁.₈", "formula": "Ga28Ta12O72", "method": "Quenched from the melt with the learned potential PET-MAD, which also gave the vibrations, and relaxed with its cell in r²SCAN (our DFT code). The gap with vibrations is from one snapshot, so its difference from the gap at rest is noisy. A gap is at Γ. It passes over one filled level for every 20 anions, and up to as many empty ones that are spread over fewer than ten atoms. The optical permittivity is from r²SCAN in VASP.", "check_against_measurements": {"summary": "Barriers for holes were compared with 18 photoemission values from three groups, mostly of simple oxides on GaN. A change of insulator within one group's values was 0.63 eV off, against 1.03 eV for predicting no change, but among the metal oxides alone it was hardly better than predicting no change. Barriers for electrons failed the same check (1.6 eV off, no better than no change), and oxynitrides, the interface's own dipole and the other properties are unchecked.", "properties": {"barrier for holes": {"bar": "missed, with an error in a change of 0.63 eV, where 0.5 was allowed and predicting no change gives 1.03", "least_change_taken_as_resolved": "0.65 eV"}}, "failed": {"barrier for electrons": "an error in a change of 1.63 eV, against a bar of 0.50 and 1.60 for predicting no change"}}, "caveats": ["The hybrid's gaps of these glasses can miss those of real films by about 2 eV either way. Silica's is 9.9 eV against a measured 8.9 (Afanas'ev and Stesmans, 2000), and MgO's barriers on GaN are 2.3 eV for holes and 0.1 for electrons, against a measured 1.2 and 2.8 (Supardan and colleagues, 2019)."], "caution": "Some of these results are doubtful; see the notes after them.", "quench_ps": 14.4, "partly_crystallised": false, "density_g_cm3": 5.653, "optical_permittivity_zz": 3.447, "gap_ev": {"r2scan": 3.755, "hse06": 4.896, "dielectric_dependent_pbe0": 6.046, "dielectric_dependent_pbe0_with_vibrations": 5.687}, "cations": {"Ga": {"anions_around": 4.429, "median_bond_angstrom": 1.881}, "Ta": {"anions_around": 5.5, "median_bond_angstrom": 1.94}}, "largest_force_left_ev_angstrom": 0.047, "structure_from_learned_potential": {"lattice_angstrom": [[11.587, 0.0, 0.0], [0.0, 11.587, 0.0], [0.0, 0.0, 11.587]], "sites_fractional": [["Ta", 0.7193, 0.6265, 0.1027], ["Ga", 0.9225, 0.7164, 0.5867], ["O", 0.0237, 0.416, 0.9006], ["Ga", 0.7133, 0.3598, 0.2037], ["O", 0.4168, 0.5602, 0.5961], ["O", 0.492, 0.6584, 0.7919], ["Ta", 0.7428, 0.243, 0.9242], ["Ta", 0.53, 0.0225, 0.3674], ["Ta", 0.8562, 0.1859, 0.6402], ["O", 0.1127, 0.1876, 0.9486], ["Ga", 0.8267, 0.9713, 0.453], ["O", 0.8749, 0.1629, 0.9423], ["O", 0.2263, 0.9463, 0.5855], ["O", 0.7986, 0.3905, 0.9191], ["O", 0.588, 0.6312, 0.0004], ["O", 0.1508, 0.9018, 0.353], ["O", 0.3641, 0.2472, 0.3287], ["O", 0.2795, 0.0499, 0.0622], ["O", 0.6703, 0.5391, 0.7285], ["Ta", 0.3336, 0.65, 0.1131], ["O", 0.9636, 0.2989, 0.1247], ["O", 0.9251, 0.6067, 0.7188], ["O", 0.3837, 0.8132, 0.0543], ["Ta", 0.2307, 0.3166, 0.4114], ["O", 0.1839, 0.1655, 0.4451], ["Ga", 0.8619, 0.7741, 0.2847], ["O", 0.0076, 0.8132, 0.7144], ["O", 0.2693, 0.3642, 0.5569], ["O", 0.284, 0.6909, 0.431], ["O", 0.7898, 0.333, 0.3328], ["O", 0.8401, 0.3631, 0.5961], ["Ga", 0.54, 0.8486, 0.0615], ["Ta", 0.6393, 0.6916, 0.8458], ["Ga", 0.5522, 0.1542, 0.0944], ["O", 0.2166, 0.311, 0.1976], ["O", 0.5061, 0.8861, 0.2948], ["Ga", 0.8594, 0.8971, 0.7328], ["Ga", 0.5434, 0.0095, 0.8781], ["O", 0.8244, 0.6019, 0.5226], ["Ga", 0.5503, 0.4808, 0.6383], ["Ga", 0.4057, 0.5873, 0.4326], ["Ta", 0.2738, 0.1401, 0.1925], ["O", 0.3207, 0.1421, 0.6874], ["O", 0.6722, 0.9965, 0.4319], ["O", 0.0003, 0.6871, 0.3063], ["O", 0.4226, 0.8376, 0.6387], ["Ga", 0.9192, 0.4272, 0.0249], ["O", 0.7347, 0.7628, 0.3733], ["O", 0.5664, 0.127, 0.2544], ["Ga", 0.0292, 0.6691, 0.1273], ["Ga", 0.0713, 0.3831, 0.2117], ["O", 0.8941, 0.1089, 0.506], ["O", 0.4212, 0.039, 0.5007], ["O", 0.3882, 0.9671, 0.8396], ["Ga", 0.7311, 0.3375, 0.4728], ["Ga", 0.3859, 0.6928, 0.6836], ["O", 0.4505, 0.6709, 0.2205], ["Ga", 0.9955, 0.1607, 0.0543], ["Ga", 0.3342, 0.2971, 0.6821], ["O", 0.5458, 0.0535, 0.7103], ["Ga", 0.1731, 0.7157, 0.8755], ["O", 0.8307, 0.0501, 0.7236], ["O", 0.5875, 0.1616, 0.9166], ["O", 0.7256, 0.2416, 0.7572], ["O", 0.4105, 0.2341, 0.1124], ["O", 0.5429, 0.6669, 0.4328], ["O", 0.027, 0.5101, 0.1235], ["O", 0.2394, 0.3491, 0.7954], ["O", 0.6326, 0.4622, 0.4986], ["O", 0.0655, 0.8295, 0.1322], ["Ga", 0.0176, 0.8915, 0.9885], ["Ga", 0.1433, 0.8202, 0.6346], ["O", 0.2297, 0.7168, 0.724], ["O", 0.6782, 0.589, 0.2592], ["O", 0.7852, 0.6356, 0.9349], ["O", 0.8572, 0.8641, 0.5661], ["O", 0.1131, 0.1071, 0.2168], ["Ga", 0.9078, 0.6986, 0.8533], ["O", 0.896, 0.86, 0.8934], ["Ga", 0.0374, 0.9645, 0.2262], ["Ga", 0.3043, 0.9282, 0.97], ["O", 0.4941, 0.3307, 0.6805], ["Ga", 0.5797, 0.7449, 0.2934], ["O", 0.1641, 0.8761, 0.9126], ["Ga", 0.5933, 0.2023, 0.6771], ["O", 0.9667, 0.0113, 0.0835], ["O", 0.2771, 0.6412, 0.9595], ["O", 0.525, 0.0044, 0.045], ["O", 0.3314, 0.0316, 0.2989], ["Ga", 0.247, 0.0203, 0.4388], ["O", 0.8635, 0.7106, 0.1358], ["O", 0.355, 0.4874, 0.1079], ["Ta", 0.4043, 0.3737, 0.2133], ["O", 0.0359, 0.6786, 0.9502], ["O", 0.9068, 0.926, 0.3163], ["O", 0.7517, 0.7698, 0.7512], ["O", 0.789, 0.4736, 0.1163], ["Ta", 0.0946, 0.2942, 0.8324], ["O", 0.2005, 0.6676, 0.2084], ["O", 0.5973, 0.8493, 0.9036], ["Ga", 0.8139, 0.5081, 0.6583], ["O", 0.5584, 0.3929, 0.2233], ["O", 0.6867, 0.2035, 0.5482], ["Ga", 0.6951, 0.6058, 0.427], ["O", 0.073, 0.7323, 0.5144], ["O", 0.0943, 0.3948, 0.3671], ["O", 0.6529, 0.786, 0.1484], ["Ta", 0.3892, 0.9947, 0.6633], ["O", 0.3491, 0.4603, 0.3534], ["O", 0.6869, 0.249, 0.0884], ["Ta", 0.1484, 0.7397, 0.3624], ["O", 0.0002, 0.2334, 0.7108]]}, "structure_after_r2scan": {"lattice_angstrom": [[11.517, -0.128, 0.071], [-0.128, 11.572, 0.038], [0.071, 0.038, 11.63]], "sites_fractional": [["Ta", 0.717, 0.6268, 0.1031], ["Ga", 0.9189, 0.7179, 0.588], ["O", 0.0305, 0.416, 0.9014], ["Ga", 0.7155, 0.3599, 0.203], ["O", 0.4142, 0.5583, 0.5965], ["O", 0.4891, 0.659, 0.7911], ["Ta", 0.742, 0.2473, 0.9212], ["Ta", 0.5352, 0.0253, 0.3711], ["Ta", 0.8602, 0.1881, 0.6374], ["O", 0.1135, 0.1859, 0.9444], ["Ga", 0.8326, 0.9734, 0.4515], ["O", 0.87, 0.162, 0.9385], ["O", 0.2271, 0.9446, 0.5812], ["O", 0.8035, 0.3941, 0.9156], ["O", 0.5829, 0.6338, 0.0028], ["O", 0.1443, 0.8973, 0.3537], ["O", 0.3617, 0.2466, 0.3303], ["O", 0.2831, 0.0409, 0.074], ["O", 0.6667, 0.5373, 0.7292], ["Ta", 0.3342, 0.6494, 0.1138], ["O", 0.9633, 0.2975, 0.1211], ["O", 0.9228, 0.6076, 0.7197], ["O", 0.386, 0.8115, 0.0535], ["Ta", 0.2271, 0.3166, 0.411], ["O", 0.176, 0.1652, 0.4466], ["Ga", 0.8603, 0.7732, 0.2841], ["O", 0.0072, 0.8153, 0.7134], ["O", 0.2673, 0.3611, 0.5562], ["O", 0.2808, 0.6873, 0.4312], ["O", 0.7928, 0.3368, 0.3311], ["O", 0.8427, 0.3661, 0.5943], ["Ga", 0.544, 0.8474, 0.0586], ["Ta", 0.6369, 0.6919, 0.8458], ["Ga", 0.5526, 0.1545, 0.0939], ["O", 0.216, 0.3078, 0.2009], ["O", 0.5042, 0.8864, 0.3061], ["Ga", 0.8609, 0.8995, 0.7316], ["Ga", 0.5448, 0.0126, 0.8784], ["O", 0.8205, 0.6035, 0.5243], ["Ga", 0.5479, 0.4802, 0.637], ["Ga", 0.4019, 0.5858, 0.4331], ["Ta", 0.2762, 0.1362, 0.2001], ["O", 0.313, 0.1369, 0.689], ["O", 0.6802, 0.999, 0.4261], ["O", 0.9963, 0.6843, 0.3063], ["O", 0.4177, 0.838, 0.6388], ["Ga", 0.9225, 0.4294, 0.0233], ["O", 0.7329, 0.7632, 0.3741], ["O", 0.5656, 0.128, 0.2529], ["Ga", 0.0285, 0.6688, 0.1284], ["Ga", 0.0708, 0.3805, 0.2111], ["O", 0.9007, 0.1117, 0.5043], ["O", 0.4438, 0.0503, 0.5129], ["O", 0.3904, 0.9681, 0.8411], ["Ga", 0.7345, 0.3404, 0.4718], ["Ga", 0.3837, 0.6908, 0.6831], ["O", 0.4482, 0.6718, 0.2241], ["Ga", 0.9905, 0.1618, 0.0456], ["Ga", 0.334, 0.2919, 0.6787], ["O", 0.5496, 0.0546, 0.7148], ["Ga", 0.1721, 0.7146, 0.8772], ["O", 0.8321, 0.0519, 0.7211], ["O", 0.5839, 0.1679, 0.918], ["O", 0.7274, 0.2422, 0.7549], ["O", 0.4107, 0.2331, 0.1144], ["O", 0.541, 0.6646, 0.4333], ["O", 0.0287, 0.5094, 0.1241], ["O", 0.2466, 0.3502, 0.7944], ["O", 0.632, 0.4605, 0.4979], ["O", 0.0661, 0.8296, 0.1296], ["Ga", 0.0183, 0.8909, 0.9862], ["Ga", 0.1445, 0.816, 0.6338], ["O", 0.2267, 0.7131, 0.725], ["O", 0.6791, 0.5883, 0.2596], ["O", 0.781, 0.6383, 0.9349], ["O", 0.8593, 0.8664, 0.5645], ["O", 0.1159, 0.1028, 0.2259], ["Ga", 0.9061, 0.7007, 0.8518], ["O", 0.8957, 0.8623, 0.8925], ["Ga", 0.0373, 0.9625, 0.2218], ["Ga", 0.3064, 0.9276, 0.9717], ["O", 0.4944, 0.3272, 0.6759], ["Ga", 0.5778, 0.748, 0.296], ["O", 0.1661, 0.8757, 0.9119], ["Ga", 0.5956, 0.2027, 0.6734], ["O", 0.971, 0.012, 0.0802], ["O", 0.2716, 0.6401, 0.9638], ["O", 0.5311, 0.0035, 0.0441], ["O", 0.3313, 0.0315, 0.3135], ["Ga", 0.2272, 0.018, 0.4377], ["O", 0.863, 0.7117, 0.1356], ["O", 0.3574, 0.4869, 0.1074], ["Ta", 0.4046, 0.3735, 0.2128], ["O", 0.0316, 0.6798, 0.951], ["O", 0.9067, 0.9259, 0.3134], ["O", 0.7519, 0.7697, 0.7497], ["O", 0.7894, 0.4757, 0.1128], ["Ta", 0.0991, 0.2959, 0.8306], ["O", 0.1996, 0.6675, 0.2089], ["O", 0.5996, 0.8495, 0.9018], ["Ga", 0.8118, 0.5081, 0.6596], ["O", 0.5601, 0.3929, 0.2219], ["O", 0.6905, 0.2035, 0.5451], ["Ga", 0.693, 0.6056, 0.4266], ["O", 0.0707, 0.7278, 0.5162], ["O", 0.0919, 0.3953, 0.3658], ["O", 0.6527, 0.7868, 0.1501], ["Ta", 0.3926, 0.9968, 0.6617], ["O", 0.348, 0.4583, 0.353], ["O", 0.6892, 0.2509, 0.0872], ["Ta", 0.1451, 0.7354, 0.364], ["O", 0.0033, 0.2381, 0.7093]]}, "notes_on_the_results": {"known_limit": "Against 12 measured cases on GaN and SiC, ten of this method's conduction edges were within about 0.8 eV, as often high as low. MgO's was about 3 eV too low, and that of an oxide of Al and Ti 1.5 eV too high. So a change in the barrier for electrons between insulators was no better than predicting none. "}, "run_times": ["r²SCAN and HSE06 on the channel's crystal in our DFT code (4 atoms): 11 s on 16 vCPUs (Intel Xeon).", "melt, quench and vibrations of the glass with PET-MAD, 6 runs (112 atoms): 1,640 to 2,777 s each on 4 vCPUs (AMD EPYC).", "r²SCAN relaxation of the glass in our DFT code, 6 runs (112 atoms): 153 to 510 s each on 16 vCPUs (AMD EPYC, Intel Xeon).", "levels of the glass in our DFT code, once with HSE06 and twice with dielectric-dependent PBE0, 6 runs (112 atoms): 334 to 880 s each on 16 vCPUs (AMD EPYC, Intel Xeon).", "melt and quench of the insulator on the channel with PET-MAD, 10 runs (289 atoms): 1,078 to 2,201 s each on 16 vCPUs (AMD EPYC).", "r²SCAN relaxation of the stack in our DFT code, 10 runs (379 atoms): 323 to 962 s each on 16 vCPUs (AMD EPYC, Intel Xeon)."]}